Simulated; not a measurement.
{"formula": "Sr3ScBi3", "space_group": "C2/m", "property": "spin–orbit splittings at the band edges", "method": {"name": "r²SCAN with spin–orbit coupling", "program": "dft", "known_error": "In our tests on 11 semiconductors with no atom heavier than tellurium, r²SCAN's split-off energies were typically 5% under the measured ones (in Carrier and Wei, arXiv:cond-mat/0403409), while its gaps are usually too narrow, and its spin splittings have had only one test against measurement (Sakano et al., arXiv:1205.3005)."}, "notes": ["The bands, and so the gap, were made self-consistent with spin–orbit coupling, with no atom moved.", "The crystal has an inversion, which with time reversal keeps every level twofold, so no band's spins are split.", "Coordinates of k are in the reciprocal axes of the conventional cell.", "The remaining notes are on the crystal's structure and ground state.", "Without spin–orbit coupling, the gap in r²SCAN+rVV10 of a compound of Pb, Bi or Po can be far wider than the real one, as it is in PbTe and Bi₂Te₃.", "With spin–orbit coupling a gap in r²SCAN+rVV10 is usually too narrow, so it needn't be nearer the real one than the gap without."], "caution": "Some of these results are doubtful; see the notes after them.", "values": {"r²SCAN_gap_without_the_coupling_eV": 0.91, "r²SCAN_gap_with_the_coupling_eV": 0.68, "valence_top_at": "zone-boundary point k = (0, 1, 0)", "conduction_bottom_at": "zone-boundary point k = (0, 1, 0.5)", "valence_spin_splitting_meV": 0, "valence_spin_splitting_coefficient_α_eV_Å": 0, "conduction_spin_splitting_meV": 0, "conduction_spin_splitting_coefficient_α_eV_Å": 0}, "structure": {"cell": {"a": 9.334, "b": 14.138, "c": 8.293, "beta": 98.24}, "sites": [["Sr", "4g", 0, 0.1659, 0], ["Sr", "4h", 0, 0.2266, 0.5], ["Sr", "4i", 0.3996, 0, 0.1528], ["Sc", "4i", 0.1886, 0, 0.6423], ["Bi", "4i", 0.1041, 0, 0.2947], ["Bi", "8j", 0.1803, 0.335, 0.215]], "relaxed_in": "r²SCAN+rVV10", "starting_structure": "a calculated one from the Alexandria database"}, "ground_state": {"method": "r²SCAN+rVV10", "program": "dft", "energy_above_hull_meV_per_atom": 66, "magnetic_order": "none"}, "notes_on_the_results": {"notes": ["In so narrow a gap the coupling may have inverted the bands, which this calculation doesn't check.", "Without the coupling, neither edge is a threefold level that lies clear of the other bands, so no split-off energy is given."]}, "run_times": {"this_property": ["r²SCAN single point (14 atoms, 3×3×3 k-mesh): 12 s on 4 vCPUs (AMD EPYC).", "r²SCAN single point (14 atoms, 80 k-points): 10 s on 16 vCPUs (AMD EPYC).", "r²SCAN single point with band energies (14 atoms, 48 k-points, bands at 90 k-points): 23 s on 16 vCPUs (AMD EPYC).", "r²SCAN single point with band energies (14 atoms, 48 k-points, bands at 10 k-points): 21 s on 4 vCPUs (AMD EPYC).", "r²SCAN+SOC single point with band energies (14 atoms, 30 k-points, with a search for the band edges over many further k-points): 29 s on 16 vCPUs (AMD EPYC).", "Together these used 19 vCPU-minutes."]}}